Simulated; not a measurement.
{"formula": "NiAlON", "space_group": "P4/nmm", "property": "magnetic ground state among collinear orders", "method": {"name": "r²SCAN", "program": "dft", "known_error": "On metals of V to Ni other than oxides and halides in our tests, it told rightly whether a magnet has a net moment or is an antiferromagnet in 82 of 96, made strong magnets' net moments 14% too large on average, and gave moments to 13 of 22 that have no magnetic order. Its competing phases and elements may have used any of our builds. Put on one zero, their energies agreed within 0.13 meV per atom in nine of ten, but about one magnetic run in fifty ended in another state."}, "caution": "Some of these results are doubtful; see the notes after them.", "structure": {"origin_choice": 2, "cell": {"a": 3.656, "c": 6.091}, "sites": [["Ni", "2a", 0.75, 0.25, 0], ["Al", "2c", 0.25, 0.25, 0.3844], ["O", "2b", 0.75, 0.25, 0.5], ["N", "2c", 0.25, 0.25, 0.083]], "relaxed_in": "r²SCAN", "starting_structure": "a calculated one from the Open Quantum Materials Database"}, "values": {"magnetic_order": "none", "kind_of_order_is_decided_in_this_method": true, "net_moment_μB_per_formula_unit": 0.0}, "ground_state": {"method": "r²SCAN", "program": "dft", "energy_above_hull_meV_per_atom": 332}, "notes_on_the_results": {"notes": ["No lower state came from starting with parallel or opposed spins.", "The ground state's bands, in r²SCAN, touch or overlap only slightly, and that functional can close a real gap."]}}